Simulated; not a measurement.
{"formula": "ZnCrO(PO4)", "space_group": "C2/c", "property": "spontaneous polarisation and its reversal", "method": {"name": "the symmetry of the structure as r²SCAN+U (U = 1 eV on Cr) relaxed it, within 0.03 Å", "program": "dft", "known_error": "A shallow polar well can be lost in this method, as that of SbSI, a real ferroelectric, was in our tests."}, "notes": ["The remaining notes are on the crystal's structure and ground state.", "In our tests on oxides, the gap in r²SCAN with a U missed measured ones by 0.5 eV on average, and was about as often too wide as too narrow.", "r²SCAN+U can choose the wrong magnetic order, or give one to a crystal that really has none."], "structure": {"cell": {"a": 7.211, "b": 7.954, "c": 7.12, "beta": 118.22}, "sites": [["Zn", "4e", 0, 0.3135, 0.25], ["Cr", "4a", 0, 0, 0], ["P", "4e", 0, 0.6479, 0.25], ["O", "4e", 0, 0.0842, 0.25], ["O", "8f", 0.0272, 0.2445, 0.5864], ["O", "8f", 0.1836, 0.4806, 0.8592]], "relaxed_in": "r²SCAN+U (U = 1 eV on Cr)", "starting_structure": "a calculated one from the Materials Project"}, "values": {"spontaneous_polarisation_μC_per_cm2": 0}, "ground_state": {"method": "r²SCAN+U", "program": "dft", "energy_above_hull_meV_per_atom": 54, "magnetic_order": "antiferromagnetic"}, "notes_on_the_results": {"notes": ["The polar starting structure relaxes into one that isn't polar, and so has nothing to reverse.", "The remaining notes are on the crystal's structure and ground state.", "The crystal's relaxation began in space group Cc with 16 atoms in the primitive cell, and ended within 0.03 Å of the higher symmetry of space group C2/c."]}}